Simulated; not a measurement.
{"step": "cyclo[CCH2CH2CHCHCH2CH2CH]* → cyclo[CCCH2CH2CHCHCH2CH2]* + H*", "face": "Ir(100)", "about": "Part of a network of reactions for the thermal atomic layer deposition of Ir on itself. The slab was cut from the crystal at rev-vdW-DF2's lattice (a = 3.859 Å), and is 7.7 Å thick, with its lowest 60% of atoms held. In rev-vdW-DF2 its surface energy is 22% above that of the lowest face that was tried, (111). In rev-vdW-DF2's tests of this slab with Cl, CO and an adatom, a finer k-mesh than the energies' moved an energy of adsorption by up to 0.009 eV (0.5%), a wider cell (where the site was the same) by 0.02 eV (0.9%), and more held layers by 0.06 eV (3.3%), where the percentages are of those energies' mean size. This face is as it was cut. A real clean Ir(100) takes on a denser, nearly hexagonal top layer, which many adsorbates undo, and which wasn't calculated.", "method": "Plane-wave PAW DFT in our DFT code. rev-vdW-DF2 made the structures and vibrations, from starts that learned potentials proposed, and r²SCAN+rVV10, optB88-vdW and RPBE are single points on those structures. optB88-vdW is close kin to rev-vdW-DF2, so their agreement shows little, and RPBE has no dispersion, so it binds large fragments too weakly. A star marks what is adsorbed. Each fragment is alone in its cell on a clean face, where a film that grows is crowded and rough. Energies are electronic, with no zero-point energy unless they say so. The slab is Ir80, with its lowest 48 atoms held, in a cell of 1.19 nm² by 25 Å, with a dipole correction. Its k-mesh is 2×2 shifted for structures and 3×3 shifted for energies, which are extrapolated from a Gaussian smearing of 0.2 eV. Each energy had a search for lower electronic states. rev-vdW-DF2's also tested for a magnet, and the other methods have spin only where it found one. Wavenumbers are with the slab held still, so by the reduced mass the stretch of a bond to one of its atoms is too low, by up to about half where that atom is much the lighter. Reactants and products are each at their lowest found, and apart, from runs that aren't among those timed here. Atoms count as bonded within 1.22 times the sum of their covalent radii plus 0.1 Å, and hollows of different stacking aren't told apart.", "search": "The learned potential PET-MAD began 18 scans and 40 guesses with the bonds half made, and refined the lowest, which it also tried at 24 other places. Another learned potential climbed from 32 copies of the lowest tops. DFT tried 3 of the lowest paths, and a lower one may exist. Moves between sites and conformers are taken to be faster than the step. One calculator jumped between all these structures, which is the likely cause of any warning on its trajectory's energy.", "known_errors": ["Against 15 barriers of small molecules on Ru, Rh, Ir and NiAl, derived from measurements (three are those of functionals that match molecular beams, one of them RPBE), the mean absolute error was 0.41 eV (46% of the mean size) in rev-vdW-DF2, 0.50 (55%) in r²SCAN+rVV10, 0.35 (39%) in optB88-vdW and 0.16 (18%) in RPBE. On average rev-vdW-DF2 put the 7 from the gas 0.56 eV (77%) too low, the 5 splittings on the surface 0.29 eV (31%) too low and the 3 recombinations 0.28 eV (22%) too high. In rev-vdW-DF2, 29 differences between them of over 0.2 eV (0.87 on average) were 58% off, and 86% had the right sign. So rev-vdW-DF2 missed our pass mark (0.2 eV and 25%, with differences under 50% off and 85% right in sign). RPBE met it. Trends between faces are barely tested. No measured case had a halogen, a precursor or a large ligand, or was on Mo or a silicide.", "A random 162 steps were searched again on PET-MAD alone, about three times as hard and from another seed. In rev-vdW-DF2 its top was over 0.1 eV lower (about 14% of a typical barrier) in 24, and that much higher in 11. Only 10 of the lower ones were converged saddles that lead to the products, and those were at most 0.5 eV lower.", "As a test of the program alone, VASP made r²SCAN+rVV10 single points on the same structures for 1099 steps of smaller fragments without spin. Its barriers differed from our DFT code's by a mean 0.004 eV (0.6% of their mean size), and by at most 0.03."], "outcome": "The top is a saddle that was converged on DFT's forces, with a negative curvature along its mode. DFT relaxations from its two sides gave the structures before and after it. Those could stop at 0.05 eV/Å, so either may be a shelf and no true minimum.", "top_above_the_reactants_eV": {"rev-vdW-DF2": 0.12, "r²SCAN+rVV10": 0.08, "optB88-vdW": 0.16, "RPBE": 0.16, "range": "0.08 eV, 62% of their mean size (0.08 eV without RPBE)"}, "reaction_energy_eV": {"rev-vdW-DF2": -0.8, "r²SCAN+rVV10": -0.87, "optB88-vdW": -0.7, "RPBE": -0.66, "range": "0.21 eV, 28% of their mean size (0.17 eV without RPBE)", "signs": "agree"}, "rates": {"about": "By transition-state theory, at kT/h over the highest in free energy of the top and the two sides, with no tunnelling, diffusion or count of equivalent paths. Where two fragments meet, a constant is per site, and is to be multiplied by both coverages. The adsorbate's atoms vibrate harmonically on a rigid slab, with imaginary modes and those under 50 cm⁻¹ raised to that, which understates the entropy of what is loosely bound.", "°C": [200, 300, 400], "forward": {"rev-vdW-DF2_zero_point_change_to_the_top_eV": -0.11, "rev-vdW-DF2_prefactor_over_the_top_at_300_°C_per_s": "6.7e+12", "log10_rate_constant_per_s": {"rev-vdW-DF2": [12.7, 12.8, 12.8], "r²SCAN+rVV10": [13.0, 13.0, 13.1], "optB88-vdW": [12.2, 12.4, 12.5], "RPBE": [12.2, 12.3, 12.5], "range": [0.8, 0.7, 0.6], "range_without_RPBE": [0.8, 0.6, 0.6]}}, "backward": {"rev-vdW-DF2_zero_point_change_to_the_top_eV": 0.02, "rev-vdW-DF2_prefactor_over_the_top_at_300_°C_per_s": "1.2e+13", "log10_rate_constant_per_s": {"rev-vdW-DF2": [3.1, 4.8, 6.1], "r²SCAN+rVV10": [2.6, 4.5, 5.8], "optB88-vdW": [3.7, 5.3, 6.5], "RPBE": [4.0, 5.6, 6.8], "range": [1.4, 1.1, 1.0], "range_without_RPBE": [1.1, 0.8, 0.7]}}}, "in_rev-vdW-DF2": {"apart": {"cyclo[CCH2CH2CHCHCH2CH2CH]*": "C to 2 Ir (×2); C to 1 Ir (×2); H to 1 Ir", "cyclo[CCCH2CH2CHCHCH2CH2]*": "C to 2 Ir (×2); C to 1 Ir (×2)", "H*": "H to 2 Ir"}, "along_the_path": {"before": {"eV_against_the_top_on_the_structures_mesh": -0.08, "parting_C2–H3_Å": 1.19, "bonded": "C to 2 Ir (×2); H to 1 Ir; C to 1 Ir (×2)"}, "top": {"eV_against_the_top_on_the_structures_mesh": 0.0, "parting_C2–H3_Å": 1.45, "bonded": "C to 2 Ir (×2); H to 1 Ir; C to 1 Ir (×2)"}, "after": {"eV_against_the_top_on_the_structures_mesh": -0.4, "parting_C2–H3_Å": 2.4, "bonded": "C to 2 Ir (×2); H to 2 Ir; C to 1 Ir (×2)"}}, "at_the_top": {"bonds_to_the_slab_Å": {"C1–Ir(s)": [2.02, 2.19], "C2–Ir(s)": [2.12, 2.19], "H3–Ir(s)": [1.75], "C10–Ir(s)": [2.17], "C12–Ir(s)": [2.18]}, "own_bonds_Å": {"C1–C2": 1.45, "C2–C4": 1.52, "C4–C7": 1.55, "C7–C10": 1.55, "C10–C12": 1.5, "C12–C14": 1.53, "C1–C17": 1.52, "C14–C17": 1.54}, "bader_charge_e": -0.33, "bader_charges_e": {"C1": -0.22, "C2": -0.23, "C4": 0.05, "C7": 0.04, "C10": -0.1, "C12": -0.09, "C14": 0.03, "C17": 0.04}, "work_function_eV": {"clean": 5.81, "with_it": 4.62}, "d_band_centre_of_the_bonded_atoms_when_clean_eV": -2.02, "largest_move_of_a_slab_atom_Å": 0.34, "wavenumbers_cm-1": "736i 99 144 156 168 217 272 305 334 347 417 458 481 507 561 607 661 684 752 790 810 837 872 917 965 974 984 1001 1048 1084 1105 1137 1164 1169 1206 1218 1239 1271 1279 1286 1300 1303 1384 1421 1423 1447 1537 2705 2752 2913 2919 2930 2942 2945 2973 2975 2993", "structure_Å": "C1 0.00 0.00 1.65; C2 1.02 -1.04 1.72; H3 2.24 -0.34 1.39; C4 1.12 -1.90 2.96; H5 1.87 -2.69 2.78; H6 1.49 -1.30 3.81; C7 -0.26 -2.54 3.27; H8 -0.09 -3.60 3.51; H9 -0.70 -2.09 4.17; C10 -1.28 -2.48 2.12; H11 -1.65 -3.51 1.93; C12 -2.49 -1.59 2.16; H13 -3.39 -2.09 2.56; C14 -2.30 -0.21 2.80; H15 -2.71 -0.23 3.83; H16 -2.93 0.54 2.27; C17 -0.85 0.32 2.86; H18 -0.35 -0.05 3.77; H19 -0.90 1.42 2.96; Ir(s) -0.29 1.21 0.06; Ir(s) -0.42 -1.67 0.30; Ir(s) 2.42 -1.51 0.10; Ir(s) -3.06 -1.51 0.06"}}, "run_times": ["a search for a fragment's poses with the learned potential PET-MAD (99 atoms): 554 s on 16 vCPUs (Intel Xeon).", "a search for a step's saddles with the learned potential PET-MAD (99 atoms): 1,398 s on 16 vCPUs (Intel Xeon).", "rev-vdW-DF2 search for a saddle and its ends in our DFT code, with the learned potential PET-MAD choosing the steps, 2 runs (99 atoms): 410 to 1,511 s each on 16 vCPUs (Intel Xeon).", "rev-vdW-DF2 relaxation of a slab in our DFT code (80 atoms): 58 s on 16 vCPUs (Intel Xeon).", "rev-vdW-DF2 single point on a slab in our DFT code, with a search for lower electronic states, 3 runs (80 to 99 atoms): 29 to 641 s each on 16 vCPUs (AMD EPYC).", "r²SCAN+rVV10 single point on a slab in our DFT code, with a search for lower electronic states, 2 runs (80 to 99 atoms): 193 to 299 s each on 16 vCPUs (AMD EPYC).", "optB88-vdW single point on a slab in our DFT code, with a search for lower electronic states, 2 runs (80 to 99 atoms): 49 to 74 s each on 16 vCPUs (AMD EPYC).", "RPBE single point on a slab in our DFT code, with a search for lower electronic states, 2 runs (80 to 99 atoms): 56 to 59 s each on 16 vCPUs (AMD EPYC).", "searches for saddles and their ends with a learned potential, and not DFT (99 atoms): 18 s on one shared H100.", "rev-vdW-DF2 force constants of an adsorbate by finite differences in our DFT code, 4 runs (99 atoms): 580 to 2,105 s each on 16 vCPUs (AMD EPYC, Intel Xeon)."]}